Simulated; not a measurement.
{"formula": "Y2FeIr3P4", "space_group": "P-4m2", "property": "magnetic ground state among collinear orders", "method": {"name": "r²SCAN", "program": "dft", "known_error": "On metals of V to Ni other than oxides and halides in our tests, it told rightly whether a magnet has a net moment or is an antiferromagnet in 82 of 96, made strong magnets' net moments 14% too large on average, and gave moments to 13 of 22 that have no magnetic order. Its competing phases and elements may have used any of our builds. Put on one zero, their energies agreed within 0.13 meV per atom in nine of ten, but about one magnetic run in fifty ended in another state."}, "notes": ["The moments are spins alone, and a site's is that within a sphere whose radius is about 0.4 of its atom's shortest bond.", "The values with spin–orbit coupling rest on a further run, with no atom moved and the spins started along c. All the others leave it out.", "r²SCAN puts the magnetic metals Cr, Fe and Co too low in energy beside many of their compounds, so one that has been made can seem unstable, most of all where that element is among its competing phases.", "Plain r²SCAN's moments in the antiferromagnetic metals that we tested were about right where the measured ones are large, but 1 to 2 μB too high where those are about 2 μB or less. Plain r²SCAN also gives moments, small or large, to many metals that have no magnetic order."], "caution": "Some of these results are doubtful; see the notes after them.", "structure": {"cell": {"a": 4.145, "c": 9.298}, "sites": [["Y", "2g", 0, 0.5, 0.259], ["Fe", "1a", 0, 0, 0], ["Ir", "1b", 0.5, 0.5, 0], ["Ir", "2g", 0, 0.5, 0.6147], ["P", "1c", 0.5, 0.5, 0.5], ["P", "1d", 0, 0, 0.5], ["P", "2g", 0, 0.5, 0.8706]], "relaxed_in": "r²SCAN", "starting_structure": "a calculated one from the Alexandria database"}, "values": {"magnetic_order": "antiferromagnetic", "kind_of_order_is_decided_in_this_method": true, "net_moment_μB_per_formula_unit": 0.0, "site_moments_μB": {"Fe": [2.38, -2.38]}, "with_spin_orbit": {"sizes_of_spin_moments_μB": {"Fe": 2.37}}, "without_it_on_the_same_k_points": {"sizes_of_spin_moments_μB": {"Fe": 2.39}}, "list_of_orders": [{"order": "the ground state's order (spins opposed in all of the Fe–Fe pairs at 4.13 Å and all at 9.34 Å)", "energy_meV_per_magnetic_atom": -88}, {"order": "spins opposed in all of the Fe–Fe pairs at 4.13 Å and none at 9.34 Å", "energy_meV_per_magnetic_atom": -83}, {"order": "spins opposed in half of the Fe–Fe pairs at 4.13 Å and all at 9.34 Å", "energy_meV_per_magnetic_atom": -54}, {"order": "spins opposed in half of the Fe–Fe pairs at 4.13 Å and none at 9.34 Å", "energy_meV_per_magnetic_atom": -54}, {"order": "parallel spins", "energy_meV_per_magnetic_atom": 0}]}, "ground_state": {"method": "r²SCAN", "program": "dft", "energy_above_hull_meV_per_atom": 83}, "notes_on_the_results": {"notes": ["By their coarse meshes of k-points, the list's energies can be several meV off.", "Spins are opposed in all of the Fe–Fe pairs at 4.14 Å and in none at 5.86 Å. The spins form alternating (111) layers, 2.8 Å apart.", "This is the lowest state found from 11 collinear starts. The list's distances and energies, per Fe, are from rougher runs with fewer k-points, on the structure relaxed from parallel spins. With the two compared states relaxed and with the full k-points, this state lies 82 meV per Fe below parallel spins. The list leaves out further states, from +20 up."]}}